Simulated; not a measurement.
{"formula": "RbLiUSe3", "space_group": "Cmcm", "property": "refractive index and optical absorption", "method": {"name": "r²SCAN+rVV10 by independent particles, moved to HSE06's gap, without excitons, local fields, phonons or spin–orbit coupling", "program": "dft", "known_error": "We have no test on magnets, and in our tests on 54 other crystals with direct gaps over 1.2 eV, it missed the refractive index measured below the gap by 3% on average."}, "notes": ["Spin–orbit coupling, which is left out, splits a partly filled f shell, and may change the gap and this spectrum markedly.", "The onsets share the error of HSE06's gap. We have no test on such magnets, and in our tests on four magnetic dioxides of actinides HSE06 missed the measured gap by 0.3 eV on average.", "The remaining notes are on the crystal's structure and ground state.", "A partly filled 5f shell has several states in r²SCAN, and a calculation can end in one that is up to 0.1 eV per atom above the lowest, with another gap and another ranking of the magnetic orders.", "The ground state's moments on uranium are the spins alone, without the orbital moments that spin–orbit coupling brings. The real moments on uranium, and their order, may be quite different, or they may vanish.", "r²SCAN puts the filled 5f levels of uranium too high and the empty ones too low, so the real gap may be much wider than r²SCAN's.", "With spin–orbit coupling a gap in r²SCAN+rVV10 is usually too narrow, so it needn't be nearer the real one than the gap without.", "r²SCAN+rVV10 can choose the wrong magnetic order, or give one to a crystal that really has none."], "caution": "Some of these results are doubtful; see the notes after them.", "structure": {"cell": {"a": 4.266, "b": 14.48, "c": 10.963}, "sites": [["Rb", "4c", 0, 0.2586, 0.25], ["Li", "4c", 0, 0.5383, 0.25], ["U", "4a", 0, 0, 0], ["Se", "4c", 0, 0.9452, 0.25], ["Se", "8f", 0, 0.3753, 0.5511]], "relaxed_in": "r²SCAN+rVV10", "starting_structure": "a calculated one from the Open Quantum Materials Database"}, "values": {"refractive_index_at_long_wavelengths": 2.23, "electronic_permittivity": 4.95, "refractive_index_at_589_nm": 2.36, "refractive_index_at_589_nm_by_polarisation": {"along a": 2.44, "along b": 2.17, "along c": 2.46}, "birefringence_at_long_wavelengths": 0.211, "birefringence_at_589_nm": 0.292, "abbe_number": null, "onset_of_direct_absorption_at_1_per_μm_eV": 2.64, "onset_above_band_gap_eV": 0.12, "onset_of_direct_absorption_at_10_per_μm_eV": 2.74, "direct_absorption_at_589_nm_per_μm": 0, "efficiency_of_an_ideal_solar_cell_0.5_μm_thick_by_direct_absorption_percent": 9.2}, "ground_state": {"method": "r²SCAN+rVV10", "program": "dft", "energy_above_hull_meV_per_atom": 0, "magnetic_order": "antiferromagnetic"}, "notes_on_the_results": {"notes": ["Every transition is moved up by 1.71 eV, which makes the least direct gap 2.55 eV, as in HSE06. The band gap in HSE06 is 2.52 eV, and without phonons nothing is absorbed between the two.", "The transition across r²SCAN+rVV10's least direct gap is forbidden or nearly so: its Kane energy 2|p|²/m is under 0.01 eV. No transition at that point up to 3.0 eV higher has a mean Kane energy of 1 eV.", "Some polarisation reaches 1 per μm at 2.62 eV, and at 2.71 eV all of them do, a spread of 0.09 eV. By axis, it is first reached at 2.66 eV along a, 2.71 eV along b and 2.62 eV along c.", "Up to 10 eV, the mean ε₂, smoothed by 0.1 eV, has peaks of 1.6 at 2.8 eV, 5.2 at 5.4 eV, 6.0 at 7.0 eV and 5.9 at 9.0 eV.", "The mean index rises by 0.1982 from 656 to 486 nm, for an Abbe number of 6.9, which doesn't count, since the crystal absorbs at or near those wavelengths.", "Sunlight (AM1.5G) offers 5.9 mA/cm² above the band gap of 2.52 eV, of which a film 500 nm thick on a mirror, with no reflection at its front, absorbs 4.5. With only the radiative loss of a perfect absorber with that gap, a film's efficiency would be 9.2%. That is as uncertain as the absorption near the edge.", "The shift exceeds the gap that it corrects, so the strength of the absorption near the edge is uncertain. Where that absorption is strong, the index is uncertain too, even at long wavelengths. In a magnet one shift for all transitions is crude, and those within an ion's own shell, which colour many such crystals, are missing. Its magnetic order, with its orbitals, has less symmetry than the given structure, and so adds to any difference between polarisations. Domains, or warmth, would average that part out. With uranium, spin–orbit coupling could lower the edge by anything from almost nothing to about 1.2 eV, and no value from this spectrum is corrected for that. If p, d or f levels of uranium form a band edge, spin–orbit coupling mixes them, which can brighten a weak or forbidden transition, though not one that parity forbids, and can shrink the spread between polarisations. r²SCAN+rVV10 misplaces the f levels of uranium, so the transitions from or to them are unreliable.", "The order of its spins splits polarisations that the given structure makes alike, so the spread of the onsets is unsure, and the birefringence may owe something to that order.", "The remaining notes are on the crystal's structure and ground state.", "In its magnetic order, a distortion shifts atoms by up to 0.01 Å, which is averaged out in the structure that is given.", "The ground state's band edges weren't searched for again with spin–orbit coupling, so its gap with that may be too wide."]}, "run_times": {"this_property": ["HSE06 single point with band energies, with its SCF unconverged, 2 runs (24 atoms, 12 k-points, bands at 8 k-points, spin-polarised): 2.0 to 3.4 min each on 32 vCPUs (AMD EPYC).", "PBEsol+U single point, 2 runs (24 atoms, 4 k-points, spin-polarised): 38 s to 7.4 min each on 4 vCPUs (Intel Xeon).", "PBEsol+U search for the lowest filling of the orbitals (24 atoms, 4 k-points, spin-polarised, light settings): 8.2 min on 4 vCPUs (Intel Xeon).", "HSE06 single point with band energies (24 atoms, 12 k-points, bands at 8 k-points, spin-polarised): 21 min on 32 vCPUs (AMD EPYC).", "r²SCAN+rVV10 single point with independent-particle optics, with its SCF unconverged, 3 runs (24 atoms, 144 k-points, spin-polarised): from 7.1 min (1 k-point for the optics, 85 empty bands) to 20 min (168 empty bands) on 16 vCPUs, summing to 35 min.", "r²SCAN+rVV10 single point with independent-particle optics, 2 runs (24 atoms, 144 k-points, spin-polarised): 15 min (1 k-point for the optics, 85 empty bands) and 72 min (168 empty bands, k·p interpolation between the k-points) on 32 vCPUs (AMD EPYC).", "Together these used 71 vCPU-hours."]}}